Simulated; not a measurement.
{"formula": "Sc7Ga2Te2", "space_group": "Imm2", "property": "vacancy", "of": {"defect": "Te vacancy", "charge": 0}, "method": {"name": "r²SCAN supercell, relaxed in a fixed cell", "program": "dft", "known_error": "In 25 pure metals the vacancy's energy was 0.3 eV from the measured one on average and up to 1.1 eV off; no alloy or metallic compound was checked, and of magnetic compounds only two oxides, whose O vacancies were 0.3 and 0.9 eV too high."}, "notes": ["An element's sites are numbered in the order in which the structure lists them.", "The values leave out spin–orbit coupling."], "caution": "The crystal's structure or ground state is in some doubt; see the notes after the results.", "values": {"formation_energy_with_its_atom_put_in_its_element_eV": null, "element_as": null, "change_of_net_moment_muB": null}, "structure": {"cell": {"a": 4.068, "b": 13.849, "c": 8.897}, "sites": [["Sc", "2a", 0, 0, 0], ["Sc", "4d", 0, 0.1316, 0.4001], ["Sc", "4d", 0, 0.315, 0.6136], ["Sc", "4d", 0, 0.3531, 0.2472], ["Ga", "4d", 0, 0.2314, 0.9227], ["Te", "2a", 0, 0, 0.6576], ["Te", "2b", 0, 0.5, 0.7593]], "relaxed_in": "r²SCAN", "starting_structure": "a calculated one from the Alexandria database"}, "ground_state": {"method": "r²SCAN", "program": "dft", "energy_above_hull_meV_per_atom": 18, "magnetic_order": "antiferromagnetic"}, "notes_on_the_results": {"notes": ["Its energy isn't settled. It changes the moments of atoms over 5.3 Å away by up to 0.4 μB, so the supercell has left the crystal's magnetic state. In a supercell of 66 atoms that repeats every 10.2 Å, the calculation gave 3.86 eV for the vacancy on Te2, against trigonal Te (space group P3_121). The cell's net moment changed by 8.47 μB. A lone vacancy's energy in this crystal may be very different, so nothing here counts as a value. A learned potential (PET-OMat) gave DFT its first guess.", "The remaining notes are on the crystal's structure and ground state.", "DFT often gives a metal weak moments that the real one lacks, so this one's may not be real."]}, "run_times": {"this_property": ["The learned potential PET-OMat, relaxations of a supercell with a vacancy (65 atoms, 2 defect positions): 70 s on 16 vCPUs (AMD EPYC).", "r²SCAN relaxation in a fixed cell, 4 runs (15 k-points, spin-polarised): from 7.0 min (65 atoms, 5 steps) to 11 min (65 atoms, 6 steps) on 16 vCPUs (AMD EPYC), summing to 34 min.", "r²SCAN single point, 6 runs (spin-polarised): from 52 s (22 atoms, 45 k-points) to 22 min (65 atoms, 120 k-points) on 16 vCPUs (AMD EPYC), summing to 62 min.", "Together these used 26 vCPU-hours.", "Its runs, timed or not, include those on the perfect crystal, but not any shared ones behind its element's energy."]}}